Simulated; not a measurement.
{"formula": "Sc2PtSn", "space_group": "P2_1/m", "property": "Bader charges", "method": {"name": "r²SCAN, with Bader's analysis of the density", "program": "our DFT code", "known_error": "In our tests on over 100 crystals, our DFT code's and VASP's mean charges of an element differed by 0.01 e in the median, and by about 0.3 e at most, in perchlorates, where our DFT code's match a calculation with all the electrons."}, "notes": ["A Bader charge is not an oxidation state: in a salt it's usually smaller, and in an alloy it also counts how the atoms share the space.", "Our own script averages the atoms' charges, and gives any maximum of the density on a bond between two like atoms of a non-metal or metalloid to those atoms.", "Electrons between the atoms, as in an electride, count as an atom's unless the density has a maximum there.", "The values leave out spin–orbit coupling."], "structure": {"cell": {"a": 5.722, "b": 4.416, "c": 7.112, "beta": 112.17}, "sites": [["Sc", "2e", 0.1679, 0.25, 0.4371], ["Sc", "2e", 0.2564, 0.25, 0.9181], ["Pt", "2e", 0.6489, 0.25, 0.3085], ["Sn", "2e", 0.6956, 0.25, 0.7718]], "relaxed_in": "r²SCAN", "starting_structure": "a calculated one from the Alexandria database"}, "values": {"mean_charges_e": {"Sc": 1.59, "Pt": -2.16, "Sn": -1.01}, "mean_basin_volumes_Å3": {"Sc": 11.6, "Pt": 29.9, "Sn": 30.0}}, "ground_state": {"method": "r²SCAN", "program": "our DFT code", "energy_above_hull_meV_per_atom": 0, "magnetic_order": "none"}, "run_times": {"this_property": ["Our DFT code, r²SCAN single point with Bader charges (8 atoms, 504 k-points): 12 s on 16 vCPUs (AMD EPYC)."]}}